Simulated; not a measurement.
{"material": "amorphous Al₀.₆Sm₀.₄O₁.₅ on GaN", "family": "amorphous insulators on GaN and silicon carbide", "design": {"channel": "GaN", "host": "Al", "guest": "Sm", "share": 0.4, "nitrogen": 0}, "what": "one periodic stack of amorphous Al₀.₆Sm₀.₄O₁.₅ and GaN(0001), with two interfaces", "formula": "Al29Ga120Sm19H18N120O81", "method": "Quenched from the melt with the learned potential PET-MAD, and partly relaxed in r²SCAN (our DFT code) with the channel's inner planes held. The barriers use this stack's line-up, HSE06 edges for the channel, and dielectric-dependent PBE0 edges for the vibrating glass. The channel is two mirrored halves, whose backs are capped with hydrogen and face each other across a gap.", "check_against_measurements": {"summary": "Barriers for holes were compared with 18 photoemission values from three groups, mostly of simple oxides on GaN. A change of insulator within one group's values was 0.63 eV off, against 1.03 eV for predicting no change, but among the metal oxides alone it was hardly better than predicting no change. Barriers for electrons failed the same check (1.6 eV off, no better than no change), and oxynitrides, the interface's own dipole and the other properties are unchecked.", "properties": {"barrier for holes": {"bar": "missed, with an error in a change of 0.63 eV, where 0.5 was allowed and predicting no change gives 1.03", "least_change_taken_as_resolved": "0.65 eV"}}, "failed": {"barrier for electrons": "an error in a change of 1.63 eV, against a bar of 0.50 and 1.60 for predicting no change"}}, "known_limit": "Against 12 measured cases on GaN and SiC, ten of this method's conduction edges were within about 0.8 eV, as often high as low. MgO's was about 3 eV too low, and that of an oxide of Al and Ti 1.5 eV too high. So a change in the barrier for electrons between insulators was no better than predicting none. Where our DFT code holds a lanthanide's 4f shell in the core, it uses pslibrary's PAW files with an added f projector. That projector was set by agreement with VASP, so a repeat in VASP isn't wholly independent.", "caveats": ["The learned potential treated Sm as Y. DFT has Sm with its 4f shell in the core, so the edges leave out any 4f levels.", "By our own rule, a cell is partly crystallised if its cations' strongest Bragg peak is over half a perfect crystal's. Glassy ones have 0.15 to 0.4 of it, and some lie between.", "The hybrid's gaps of these glasses can miss those of real films by about 2 eV either way. Silica's is 9.9 eV against a measured 8.9 (Afanas'ev and Stesmans, 2000), and MgO's barriers on GaN are 2.3 eV for holes and 0.1 for electrons, against a measured 1.2 and 2.8 (Supardan and colleagues, 2019)."], "against_photoemission": "This very pair wasn't compared. In the check's Al₂O₃ on GaN, the insulator's conduction edge over the channel's valence edge is 0.13 eV above the median of 3 series of measurements (whose values span 0.8 eV), and the barrier for holes is within 0.1 eV of the median of 2 series of measurements (whose values span 0.8 eV). In the check's Al₀.₆₄Ti₀.₃₆O₁.₆₈ on GaN, the insulator's conduction edge over the channel's valence edge is 1.55 eV above one group's measured value, and the barrier for holes is 0.66 eV above one group's measured value. This design may miss by another amount.", "quench_ps": 13.8, "partly_crystallised": false, "strongest_bragg_peak_of_the_cations": 0.208, "barriers_ev": {"electrons": 2.008, "holes": 1.031}, "r2scan_gap_at_one_k_point_ev": 2.339, "largest_force_left_ev_angstrom": 0.076, "structure_from_learned_potential": {"lattice_angstrom": [[9.567, 5.524, 0.0], [-9.567, 5.524, 0.0], [0.0, 0.0, 46.795]], "sites_fractional": [["Ga", 0.9981, 0.4952, 0.5983], ["Ga", 0.1678, 0.84, 0.5997], ["Ga", 0.0014, 0.0006, 0.6012], ["Ga", 0.1651, 0.3316, 0.6], ["Ga", 0.3379, 0.6666, 0.5997], ["Ga", 0.3389, 0.1664, 0.5999], ["Ga", 0.5017, 0.4967, 0.5997], ["Ga", 0.6647, 0.8314, 0.5986], ["Ga", 0.5007, 0.9938, 0.6007], ["Ga", 0.6697, 0.3278, 0.5981], ["Ga", 0.8332, 0.6642, 0.5984], ["Ga", 0.8294, 0.161, 0.596], ["N", 0.1675, 0.6676, 0.5876], ["N", 0.3372, 0.0, 0.5861], ["N", 0.1694, 0.1661, 0.5875], ["N", 0.3334, 0.4971, 0.5867], ["N", 0.4999, 0.8299, 0.5849], ["N", 0.5031, 0.3322, 0.5854], ["N", 0.6647, 0.6638, 0.5856], ["N", 0.8341, 0.9956, 0.5853], ["N", 0.6622, 0.1601, 0.5844], ["N", 0.8339, 0.498, 0.5855], ["N", 0.0002, 0.834, 0.5857], ["N", 0.0006, 0.3307, 0.5847], ["Ga", 0.1672, 0.6674, 0.5447], ["Ga", 0.3345, 0.0002, 0.5443], ["Ga", 0.1669, 0.1663, 0.5448], ["Ga", 0.3335, 0.4996, 0.5445], ["Ga", 0.5002, 0.8334, 0.5437], ["Ga", 0.5002, 0.3332, 0.544], ["Ga", 0.666, 0.6661, 0.544], ["Ga", 0.8337, 0.9987, 0.5438], ["Ga", 0.6652, 0.1654, 0.5434], ["Ga", 0.8333, 0.4998, 0.5437], ["Ga", 0.0003, 0.8339, 0.5442], ["Ga", 0.0007, 0.3333, 0.5434], ["N", 0.0, 0.5, 0.5304], ["N", 0.1667, 0.8333, 0.5304], ["N", 0.0, 0.0, 0.5304], ["N", 0.1667, 0.3333, 0.5304], ["N", 0.3333, 0.6667, 0.5304], ["N", 0.3333, 0.1667, 0.5304], ["N", 0.5, 0.5, 0.5304], ["N", 0.6667, 0.8333, 0.5304], ["N", 0.5, 0.0, 0.5304], ["N", 0.6667, 0.3333, 0.5304], ["N", 0.8333, 0.6667, 0.5304], ["N", 0.8333, 0.1667, 0.5304], ["Ga", 0.0, 0.5, 0.4886], ["Ga", 0.1667, 0.8333, 0.4886], ["Ga", 0.0, 0.0, 0.4886], ["Ga", 0.1667, 0.3333, 0.4886], ["Ga", 0.3333, 0.6667, 0.4886], ["Ga", 0.3333, 0.1667, 0.4886], ["Ga", 0.5, 0.5, 0.4886], ["Ga", 0.6667, 0.8333, 0.4886], ["Ga", 0.5, 0.0, 0.4886], ["Ga", 0.6667, 0.3333, 0.4886], ["Ga", 0.8333, 0.6667, 0.4886], ["Ga", 0.8333, 0.1667, 0.4886], ["N", 0.1667, 0.6667, 0.4749], ["N", 0.3333, 1.0, 0.4749], ["N", 0.1667, 0.1667, 0.4749], ["N", 0.3333, 0.5, 0.4749], ["N", 0.5, 0.8333, 0.4749], ["N", 0.5, 0.3333, 0.4749], ["N", 0.6667, 0.6667, 0.4749], ["N", 0.8333, 1.0, 0.4749], ["N", 0.6667, 0.1667, 0.4749], ["N", 0.8333, 0.5, 0.4749], ["N", 0.0, 0.8333, 0.4749], ["N", 1.0, 0.3333, 0.4749], ["Ga", 0.1667, 0.6667, 0.4331], ["Ga", 0.3333, 1.0, 0.4331], ["Ga", 0.1667, 0.1667, 0.4331], ["Ga", 0.3333, 0.5, 0.4331], ["Ga", 0.5, 0.8333, 0.4331], ["Ga", 0.5, 0.3333, 0.4331], ["Ga", 0.6667, 0.6667, 0.4331], ["Ga", 0.8333, 1.0, 0.4331], ["Ga", 0.6667, 0.1667, 0.4331], ["Ga", 0.8333, 0.5, 0.4331], ["Ga", 0.0, 0.8333, 0.4331], ["Ga", 1.0, 0.3333, 0.4331], ["N", 0.0, 0.5, 0.4194], ["N", 0.1667, 0.8333, 0.4194], ["N", 0.0, 0.0, 0.4194], ["N", 0.1667, 0.3333, 0.4194], ["N", 0.3333, 0.6667, 0.4194], ["N", 0.3333, 0.1667, 0.4194], ["N", 0.5, 0.5, 0.4194], ["N", 0.6667, 0.8333, 0.4194], ["N", 0.5, 0.0, 0.4194], ["N", 0.6667, 0.3333, 0.4194], ["N", 0.8333, 0.6667, 0.4194], ["N", 0.8333, 0.1667, 0.4194], ["Ga", 0.0, 0.5, 0.3776], ["Ga", 0.1667, 0.8333, 0.3776], ["Ga", 0.0, 0.0, 0.3776], ["Ga", 0.1667, 0.3333, 0.3776], ["Ga", 0.3333, 0.6667, 0.3776], ["Ga", 0.3333, 0.1667, 0.3776], ["Ga", 0.5, 0.5, 0.3776], ["Ga", 0.6667, 0.8333, 0.3776], ["Ga", 0.5, 0.0, 0.3776], ["Ga", 0.6667, 0.3333, 0.3776], ["Ga", 0.8333, 0.6667, 0.3776], ["Ga", 0.8333, 0.1667, 0.3776], ["N", 0.1667, 0.6667, 0.3639], ["N", 0.3333, 1.0, 0.3639], ["N", 0.1667, 0.1667, 0.3639], ["N", 0.3333, 0.5, 0.3639], ["N", 0.5, 0.8333, 0.3639], ["N", 0.5, 0.3333, 0.3639], ["N", 0.6667, 0.6667, 0.3639], ["N", 0.8333, 1.0, 0.3639], ["N", 0.6667, 0.1667, 0.3639], ["N", 0.8333, 0.5, 0.3639], ["N", 0.0, 0.8333, 0.3639], ["N", 1.0, 0.3333, 0.3639], ["H", 0.3333, 1.0, 0.3421], ["H", 0.1667, 0.1667, 0.3421], ["H", 0.3333, 0.5, 0.3421], ["H", 0.5, 0.8333, 0.3421], ["H", 0.6667, 0.6667, 0.3421], ["H", 0.6667, 0.1667, 0.3421], ["H", 0.8333, 0.5, 0.3421], ["H", 0.0, 0.8333, 0.3421], ["H", 1.0, 0.3333, 0.3421], ["Ga", 0.0053, 0.5041, 0.9998], ["Ga", 0.1651, 0.8389, 0.0013], ["Ga", 0.0045, 0.0036, 0.0005], ["Ga", 0.1676, 0.3299, 0.0008], ["Ga", 0.3348, 0.6688, 0.0071], ["Ga", 0.3358, 0.1681, 0.0001], ["Ga", 0.5016, 0.498, 0.9977], ["Ga", 0.6707, 0.8356, 0.999], ["Ga", 0.5054, 0.0073, 0.9974], ["Ga", 0.6657, 0.3367, 0.9999], ["Ga", 0.8343, 0.6738, 0.9992], ["Ga", 0.8338, 0.171, 0.0005], ["N", 0.1691, 0.6718, 0.0145], ["N", 0.338, 0.0008, 0.0128], ["N", 0.1707, 0.1673, 0.0154], ["N", 0.3356, 0.5014, 0.013], ["N", 0.5027, 0.8383, 0.0126], ["N", 0.5, 0.3354, 0.0143], ["N", 0.6635, 0.6671, 0.0132], ["N", 0.8348, 0.0032, 0.0131], ["N", 0.667, 0.1697, 0.0139], ["N", 0.837, 0.5051, 0.0121], ["N", 0.9996, 0.8351, 0.0152], ["N", 0.0015, 0.3362, 0.0136], ["Ga", 0.1653, 0.6673, 0.0565], ["Ga", 0.3346, 0.0007, 0.055], ["Ga", 0.1672, 0.166, 0.056], ["Ga", 0.3342, 0.4981, 0.0558], ["Ga", 0.5026, 0.8365, 0.0557], ["Ga", 0.4999, 0.3336, 0.0554], ["Ga", 0.6661, 0.6664, 0.0549], ["Ga", 0.8341, 0.0005, 0.0551], ["Ga", 0.6665, 0.1672, 0.0553], ["Ga", 0.8335, 0.5009, 0.0547], ["Ga", 0.9994, 0.8335, 0.056], ["Ga", 0.0, 0.3334, 0.0554], ["N", 0.0, 0.5, 0.0692], ["N", 0.1667, 0.8333, 0.0692], ["N", 0.0, 0.0, 0.0692], ["N", 0.1667, 0.3333, 0.0692], ["N", 0.3333, 0.6667, 0.0692], ["N", 0.3333, 0.1667, 0.0692], ["N", 0.5, 0.5, 0.0692], ["N", 0.6667, 0.8333, 0.0692], ["N", 0.5, 0.0, 0.0692], ["N", 0.6667, 0.3333, 0.0692], ["N", 0.8333, 0.6667, 0.0692], ["N", 0.8333, 0.1667, 0.0692], ["Ga", 0.0, 0.5, 0.111], ["Ga", 0.1667, 0.8333, 0.111], ["Ga", 0.0, 0.0, 0.111], ["Ga", 0.1667, 0.3333, 0.111], ["Ga", 0.3333, 0.6667, 0.111], ["Ga", 0.3333, 0.1667, 0.111], ["Ga", 0.5, 0.5, 0.111], ["Ga", 0.6667, 0.8333, 0.111], ["Ga", 0.5, 0.0, 0.111], ["Ga", 0.6667, 0.3333, 0.111], ["Ga", 0.8333, 0.6667, 0.111], ["Ga", 0.8333, 0.1667, 0.111], ["N", 0.1667, 0.6667, 0.1247], ["N", 0.3333, 1.0, 0.1247], ["N", 0.1667, 0.1667, 0.1247], ["N", 0.3333, 0.5, 0.1247], ["N", 0.5, 0.8333, 0.1247], ["N", 0.5, 0.3333, 0.1247], ["N", 0.6667, 0.6667, 0.1247], ["N", 0.8333, 1.0, 0.1247], ["N", 0.6667, 0.1667, 0.1247], ["N", 0.8333, 0.5, 0.1247], ["N", 0.0, 0.8333, 0.1247], ["N", 1.0, 0.3333, 0.1247], ["Ga", 0.1667, 0.6667, 0.1665], ["Ga", 0.3333, 1.0, 0.1665], ["Ga", 0.1667, 0.1667, 0.1665], ["Ga", 0.3333, 0.5, 0.1665], ["Ga", 0.5, 0.8333, 0.1665], ["Ga", 0.5, 0.3333, 0.1665], ["Ga", 0.6667, 0.6667, 0.1665], ["Ga", 0.8333, 1.0, 0.1665], ["Ga", 0.6667, 0.1667, 0.1665], ["Ga", 0.8333, 0.5, 0.1665], ["Ga", 0.0, 0.8333, 0.1665], ["Ga", 1.0, 0.3333, 0.1665], ["N", 0.0, 0.5, 0.1802], ["N", 0.1667, 0.8333, 0.1802], ["N", 0.0, 0.0, 0.1802], ["N", 0.1667, 0.3333, 0.1802], ["N", 0.3333, 0.6667, 0.1802], ["N", 0.3333, 0.1667, 0.1802], ["N", 0.5, 0.5, 0.1802], ["N", 0.6667, 0.8333, 0.1802], ["N", 0.5, 0.0, 0.1802], ["N", 0.6667, 0.3333, 0.1802], ["N", 0.8333, 0.6667, 0.1802], ["N", 0.8333, 0.1667, 0.1802], ["Ga", 0.0, 0.5, 0.222], ["Ga", 0.1667, 0.8333, 0.222], ["Ga", 0.0, 0.0, 0.222], ["Ga", 0.1667, 0.3333, 0.222], ["Ga", 0.3333, 0.6667, 0.222], ["Ga", 0.3333, 0.1667, 0.222], ["Ga", 0.5, 0.5, 0.222], ["Ga", 0.6667, 0.8333, 0.222], ["Ga", 0.5, 0.0, 0.222], ["Ga", 0.6667, 0.3333, 0.222], ["Ga", 0.8333, 0.6667, 0.222], ["Ga", 0.8333, 0.1667, 0.222], ["N", 0.1667, 0.6667, 0.2357], ["N", 0.3333, 1.0, 0.2357], ["N", 0.1667, 0.1667, 0.2357], ["N", 0.3333, 0.5, 0.2357], ["N", 0.5, 0.8333, 0.2357], ["N", 0.5, 0.3333, 0.2357], ["N", 0.6667, 0.6667, 0.2357], ["N", 0.8333, 1.0, 0.2357], ["N", 0.6667, 0.1667, 0.2357], ["N", 0.8333, 0.5, 0.2357], ["N", 0.0, 0.8333, 0.2357], ["N", 1.0, 0.3333, 0.2357], ["H", 0.3333, 1.0, 0.2575], ["H", 0.1667, 0.1667, 0.2575], ["H", 0.3333, 0.5, 0.2575], ["H", 0.5, 0.8333, 0.2575], ["H", 0.6667, 0.6667, 0.2575], ["H", 0.6667, 0.1667, 0.2575], ["H", 0.8333, 0.5, 0.2575], ["H", 0.0, 0.8333, 0.2575], ["H", 1.0, 0.3333, 0.2575], ["Al", 0.1121, 0.6789, 0.9418], ["Al", 0.3202, 0.6541, 0.9028], ["O", 0.0627, 0.5359, 0.7428], ["O", 0.1733, 0.4582, 0.781], ["O", 0.6613, 0.851, 0.9594], ["O", 0.4276, 0.3889, 0.8587], ["O", 0.7434, 0.6716, 0.8631], ["O", 0.9291, 0.1934, 0.8087], ["O", 0.2779, 0.7558, 0.9256], ["O", 0.3228, 0.7324, 0.805], ["Al", 0.0133, 0.0109, 0.8992], ["Al", 0.9889, 0.1108, 0.8388], ["O", 0.2225, 0.4796, 0.9126], ["Sm", 0.0201, 0.3389, 0.9335], ["O", 0.3035, 0.1052, 0.7593], ["O", 0.248, 0.4695, 0.7155], ["Al", 0.8968, 0.8372, 0.7187], ["O", 0.9728, 0.6718, 0.9222], ["O", 0.4912, 0.4615, 0.6393], ["O", 0.9024, 0.5402, 0.8699], ["O", 0.6112, 0.3971, 0.7597], ["Al", 0.0803, 0.361, 0.8102], ["O", 0.8317, 0.365, 0.9181], ["O", 0.0862, 0.0932, 0.867], ["O", 0.4705, 0.6619, 0.6842], ["O", 0.4458, 0.7318, 0.7457], ["O", 0.2165, 0.6425, 0.8708], ["Sm", 0.0186, 0.1506, 0.7051], ["O", 0.1315, 0.974, 0.918], ["O", 0.8348, 0.7214, 0.9619], ["O", 0.0581, 0.5248, 0.9616], ["Al", 0.1589, 0.9502, 0.7465], ["O", 0.9978, 0.4789, 0.6381], ["O", 0.9888, 0.3337, 0.8788], ["Sm", 0.3379, 0.9915, 0.925], ["O", 0.5812, 0.9408, 0.6898], ["O", 0.8246, 0.6768, 0.6373], ["Al", 0.3374, 0.3154, 0.8248], ["O", 0.0034, 0.6294, 0.6903], ["O", 0.9626, 0.6983, 0.8166], ["O", 0.3374, 0.2791, 0.9164], ["O", 0.7138, 0.0907, 0.9113], ["Sm", 0.3241, 0.8412, 0.8442], ["O", 0.9717, 0.9777, 0.816], ["O", 0.6717, 0.4801, 0.8264], ["O", 0.8291, 0.1768, 0.6345], ["O", 0.1426, 0.3384, 0.6403], ["Sm", 0.5087, 0.7194, 0.7922], ["O", 0.1597, 0.2999, 0.963], ["O", 0.428, 0.4389, 0.7993], ["Al", 0.9765, 0.3163, 0.6502], ["O", 0.5302, 0.2038, 0.9162], ["O", 0.3816, 0.1853, 0.8224], ["O", 0.1934, 0.8112, 0.7463], ["Al", 0.1844, 0.169, 0.9438], ["O", 0.5417, 0.9188, 0.845], ["Sm", 0.676, 0.0882, 0.8167], ["Sm", 0.2371, 0.0288, 0.6733], ["O", 0.4144, 0.0817, 0.7025], ["Sm", 0.4986, 0.2141, 0.8691], ["Al", 0.8375, 0.6075, 0.8431], ["Al", 0.1182, 0.6761, 0.7195], ["O", 0.6896, 0.9333, 0.7895], ["O", 0.6582, 0.4861, 0.9126], ["Al", 0.5958, 0.4705, 0.7924], ["O", 0.5187, 0.9679, 0.639], ["O", 0.5122, 0.0674, 0.7886], ["O", 0.0578, 0.1707, 0.917], ["Al", 0.5224, 0.3272, 0.6515], ["Sm", 0.7947, 0.5761, 0.6808], ["O", 0.1395, 0.826, 0.9621], ["Sm", 0.1645, 0.6787, 0.657], ["Sm", 0.4375, 0.9091, 0.7252], ["O", 0.3535, 0.6747, 0.6395], ["O", 0.5053, 0.7168, 0.9014], ["O", 0.3581, 0.9999, 0.8779], ["Sm", 0.8981, 0.0281, 0.7738], ["O", 0.1788, 0.8605, 0.6392], ["O", 0.8587, 0.8639, 0.9117], ["Al", 0.6817, 0.2289, 0.9359], ["Al", 0.6837, 0.0048, 0.9449], ["O", 0.169, 0.2936, 0.8316], ["O", 0.0323, 0.2345, 0.7457], ["Sm", 0.3264, 0.4459, 0.6692], ["Al", 0.5783, 0.5483, 0.848], ["Al", 0.5185, 0.8105, 0.6606], ["O", 0.5128, 0.4883, 0.9587], ["O", 0.9174, 0.2554, 0.6847], ["Al", 0.6655, 0.5695, 0.7452], ["O", 0.8225, 0.6578, 0.7275], ["O", 0.536, 0.0223, 0.9569], ["Al", 0.5032, 0.339, 0.9372], ["O", 0.0415, 0.4823, 0.8255], ["O", 0.0851, 0.9483, 0.7121], ["Sm", 0.4395, 0.2757, 0.7249], ["O", 0.6623, 0.3141, 0.6376], ["O", 0.3369, 0.1657, 0.9608], ["O", 0.0086, 0.8945, 0.7674], ["O", 0.5893, 0.3702, 0.6866], ["Al", 0.3609, 0.0733, 0.7935], ["O", 0.8244, 0.7902, 0.6846], ["O", 0.6927, 0.2207, 0.8574], ["O", 0.2572, 0.2333, 0.6916], ["Al", 0.0363, 0.8719, 0.8046], ["Al", 0.128, 0.4188, 0.7449], ["Sm", 0.6573, 0.6752, 0.9312], ["Al", 0.4257, 0.6109, 0.7201], ["Al", 0.8061, 0.1915, 0.8792], ["O", 0.5361, 0.6703, 0.8368], ["Al", 0.828, 0.8332, 0.6496], ["O", 0.861, 0.9675, 0.7283], ["O", 0.8296, 0.0634, 0.8589], ["Sm", 0.6591, 0.8372, 0.8672], ["Sm", 0.2213, 0.3209, 0.8848], ["Sm", 0.1262, 0.6436, 0.7875], ["O", 0.6692, 0.8271, 0.639], ["Al", 0.9882, 0.8443, 0.9417], ["O", 0.6641, 0.6434, 0.778], ["O", 0.5127, 0.5155, 0.7251], ["O", 0.984, 0.9857, 0.6406], ["O", 0.3677, 0.1767, 0.6395], ["Al", 0.0413, 0.5014, 0.8629], ["O", 0.0362, 0.0081, 0.9624], ["O", 0.6405, 0.3242, 0.9614], ["O", 0.2718, 0.759, 0.6975], ["Al", 0.832, 0.5188, 0.9067], ["O", 0.2138, 0.9135, 0.8068], ["O", 0.8121, 0.1725, 0.9606], ["Sm", 0.668, 0.1369, 0.667]]}, "structure_after_r2scan": {"lattice_angstrom": [[9.567, 5.524, 0.0], [-9.567, 5.524, 0.0], [0.0, 0.0, 46.795]], "sites_fractional": [["Ga", 0.9958, 0.4951, 0.598], ["Ga", 0.1668, 0.8399, 0.599], ["Ga", 0.0003, 0.0006, 0.6012], ["Ga", 0.1623, 0.3314, 0.6], ["Ga", 0.3397, 0.6665, 0.5992], ["Ga", 0.338, 0.1658, 0.5999], ["Ga", 0.502, 0.4971, 0.599], ["Ga", 0.6639, 0.8318, 0.5987], ["Ga", 0.4995, 0.9939, 0.6017], ["Ga", 0.6698, 0.3294, 0.5978], ["Ga", 0.833, 0.6656, 0.5975], ["Ga", 0.8272, 0.1598, 0.5969], ["N", 0.1676, 0.6669, 0.5875], ["N", 0.3372, 0.0004, 0.586], ["N", 0.1688, 0.1667, 0.5876], ["N", 0.3323, 0.4956, 0.5865], ["N", 0.5004, 0.8321, 0.5849], ["N", 0.5021, 0.3317, 0.585], ["N", 0.6639, 0.6649, 0.5852], ["N", 0.8331, 0.996, 0.5853], ["N", 0.6608, 0.1599, 0.5848], ["N", 0.8333, 0.4992, 0.5848], ["N", 0.0002, 0.8352, 0.5851], ["N", 0.9983, 0.33, 0.5847], ["Ga", 0.1671, 0.6672, 0.5448], ["Ga", 0.335, 0.0005, 0.5445], ["Ga", 0.1668, 0.1664, 0.545], ["Ga", 0.3331, 0.4992, 0.5444], ["Ga", 0.5005, 0.8341, 0.5439], ["Ga", 0.5001, 0.333, 0.5439], ["Ga", 0.6659, 0.6666, 0.5439], ["Ga", 0.8336, 0.9991, 0.544], ["Ga", 0.6649, 0.165, 0.5438], ["Ga", 0.8332, 0.4999, 0.5435], ["Ga", 0.0003, 0.8343, 0.544], ["Ga", 0.0001, 0.3329, 0.5436], ["N", 0.0, 0.5, 0.5304], ["N", 0.1667, 0.8333, 0.5304], ["N", 0.0, 0.0, 0.5304], ["N", 0.1667, 0.3333, 0.5304], ["N", 0.3333, 0.6667, 0.5304], ["N", 0.3333, 0.1667, 0.5304], ["N", 0.5, 0.5, 0.5304], ["N", 0.6667, 0.8333, 0.5304], ["N", 0.5, 0.0, 0.5304], ["N", 0.6667, 0.3333, 0.5304], ["N", 0.8333, 0.6667, 0.5304], ["N", 0.8333, 0.1667, 0.5304], ["Ga", 0.0, 0.5, 0.4886], ["Ga", 0.1667, 0.8333, 0.4886], ["Ga", 0.0, 0.0, 0.4886], ["Ga", 0.1667, 0.3333, 0.4886], ["Ga", 0.3333, 0.6667, 0.4886], ["Ga", 0.3333, 0.1667, 0.4886], ["Ga", 0.5, 0.5, 0.4886], ["Ga", 0.6667, 0.8333, 0.4886], ["Ga", 0.5, 0.0, 0.4886], ["Ga", 0.6667, 0.3333, 0.4886], ["Ga", 0.8333, 0.6667, 0.4886], ["Ga", 0.8333, 0.1667, 0.4886], ["N", 0.1667, 0.6667, 0.4749], ["N", 0.3333, 1.0, 0.4749], ["N", 0.1667, 0.1667, 0.4749], ["N", 0.3333, 0.5, 0.4749], ["N", 0.5, 0.8333, 0.4749], ["N", 0.5, 0.3333, 0.4749], ["N", 0.6667, 0.6667, 0.4749], ["N", 0.8333, 1.0, 0.4749], ["N", 0.6667, 0.1667, 0.4749], ["N", 0.8333, 0.5, 0.4749], ["N", 0.0, 0.8333, 0.4749], ["N", 1.0, 0.3333, 0.4749], ["Ga", 0.1667, 0.6667, 0.4331], ["Ga", 0.3333, 1.0, 0.4331], ["Ga", 0.1667, 0.1667, 0.4331], ["Ga", 0.3333, 0.5, 0.4331], ["Ga", 0.5, 0.8333, 0.4331], ["Ga", 0.5, 0.3333, 0.4331], ["Ga", 0.6667, 0.6667, 0.4331], ["Ga", 0.8333, 1.0, 0.4331], ["Ga", 0.6667, 0.1667, 0.4331], ["Ga", 0.8333, 0.5, 0.4331], ["Ga", 0.0, 0.8333, 0.4331], ["Ga", 1.0, 0.3333, 0.4331], ["N", 0.0, 0.5, 0.4194], ["N", 0.1667, 0.8333, 0.4194], ["N", 0.0, 0.0, 0.4194], ["N", 0.1667, 0.3333, 0.4194], ["N", 0.3333, 0.6667, 0.4194], ["N", 0.3333, 0.1667, 0.4194], ["N", 0.5, 0.5, 0.4194], ["N", 0.6667, 0.8333, 0.4194], ["N", 0.5, 0.0, 0.4194], ["N", 0.6667, 0.3333, 0.4194], ["N", 0.8333, 0.6667, 0.4194], ["N", 0.8333, 0.1667, 0.4194], ["Ga", 0.0, 0.5, 0.3776], ["Ga", 0.1667, 0.8333, 0.3776], ["Ga", 0.0, 0.0, 0.3776], ["Ga", 0.1667, 0.3333, 0.3776], ["Ga", 0.3333, 0.6667, 0.3776], ["Ga", 0.3333, 0.1667, 0.3776], ["Ga", 0.5, 0.5, 0.3776], ["Ga", 0.6667, 0.8333, 0.3776], ["Ga", 0.5, 0.0, 0.3776], ["Ga", 0.6667, 0.3333, 0.3776], ["Ga", 0.8333, 0.6667, 0.3776], ["Ga", 0.8333, 0.1667, 0.3776], ["N", 0.1667, 0.6667, 0.3639], ["N", 0.3333, 1.0, 0.3639], ["N", 0.1667, 0.1667, 0.3639], ["N", 0.3333, 0.5, 0.3639], ["N", 0.5, 0.8333, 0.3639], ["N", 0.5, 0.3333, 0.3639], ["N", 0.6667, 0.6667, 0.3639], ["N", 0.8333, 1.0, 0.3639], ["N", 0.6667, 0.1667, 0.3639], ["N", 0.8333, 0.5, 0.3639], ["N", 0.0, 0.8333, 0.3639], ["N", 1.0, 0.3333, 0.3639], ["H", 0.3333, 1.0, 0.3421], ["H", 0.1667, 0.1667, 0.3421], ["H", 0.3333, 0.5, 0.3421], ["H", 0.5, 0.8333, 0.3421], ["H", 0.6667, 0.6667, 0.3421], ["H", 0.6667, 0.1667, 0.3421], ["H", 0.8333, 0.5, 0.3421], ["H", 0.0, 0.8333, 0.3421], ["H", 1.0, 0.3333, 0.3421], ["Ga", 0.003, 0.5035, 0.0007], ["Ga", 0.1623, 0.8375, 0.0014], ["Ga", 0.0038, 0.0036, 0.001], ["Ga", 0.1674, 0.3294, 0.0011], ["Ga", 0.3341, 0.6687, 0.0067], ["Ga", 0.3345, 0.1681, 0.0007], ["Ga", 0.5007, 0.4967, 0.9979], ["Ga", 0.6692, 0.8336, 0.9993], ["Ga", 0.5049, 0.0061, 0.998], ["Ga", 0.6649, 0.3362, 0.0007], ["Ga", 0.8327, 0.6738, 0.9996], ["Ga", 0.8312, 0.1688, 0.0007], ["N", 0.1685, 0.6716, 0.0146], ["N", 0.3364, 0.9998, 0.0128], ["N", 0.1699, 0.1669, 0.0158], ["N", 0.3351, 0.5014, 0.0131], ["N", 0.502, 0.8376, 0.0131], ["N", 0.4991, 0.3347, 0.0147], ["N", 0.6619, 0.6658, 0.0135], ["N", 0.8336, 0.0022, 0.0133], ["N", 0.6661, 0.1691, 0.0144], ["N", 0.8356, 0.5052, 0.0127], ["N", 0.9982, 0.835, 0.0156], ["N", 0.0002, 0.3348, 0.0136], ["Ga", 0.1655, 0.6675, 0.0565], ["Ga", 0.3344, 0.0005, 0.0549], ["Ga", 0.1671, 0.166, 0.0562], ["Ga", 0.3343, 0.4984, 0.0557], ["Ga", 0.5023, 0.8362, 0.0556], ["Ga", 0.4997, 0.3336, 0.0556], ["Ga", 0.6658, 0.6662, 0.0549], ["Ga", 0.8339, 0.0004, 0.0551], ["Ga", 0.6663, 0.1671, 0.0555], ["Ga", 0.8332, 0.5011, 0.0549], ["Ga", 0.9991, 0.8334, 0.0561], ["Ga", 0.9997, 0.333, 0.0554], ["N", 0.0, 0.5, 0.0692], ["N", 0.1667, 0.8333, 0.0692], ["N", 0.0, 0.0, 0.0692], ["N", 0.1667, 0.3333, 0.0692], ["N", 0.3333, 0.6667, 0.0692], ["N", 0.3333, 0.1667, 0.0692], ["N", 0.5, 0.5, 0.0692], ["N", 0.6667, 0.8333, 0.0692], ["N", 0.5, 0.0, 0.0692], ["N", 0.6667, 0.3333, 0.0692], ["N", 0.8333, 0.6667, 0.0692], ["N", 0.8333, 0.1667, 0.0692], ["Ga", 0.0, 0.5, 0.111], ["Ga", 0.1667, 0.8333, 0.111], ["Ga", 0.0, 0.0, 0.111], ["Ga", 0.1667, 0.3333, 0.111], ["Ga", 0.3333, 0.6667, 0.111], ["Ga", 0.3333, 0.1667, 0.111], ["Ga", 0.5, 0.5, 0.111], ["Ga", 0.6667, 0.8333, 0.111], ["Ga", 0.5, 0.0, 0.111], ["Ga", 0.6667, 0.3333, 0.111], ["Ga", 0.8333, 0.6667, 0.111], ["Ga", 0.8333, 0.1667, 0.111], ["N", 0.1667, 0.6667, 0.1247], ["N", 0.3333, 1.0, 0.1247], ["N", 0.1667, 0.1667, 0.1247], ["N", 0.3333, 0.5, 0.1247], ["N", 0.5, 0.8333, 0.1247], ["N", 0.5, 0.3333, 0.1247], ["N", 0.6667, 0.6667, 0.1247], ["N", 0.8333, 1.0, 0.1247], ["N", 0.6667, 0.1667, 0.1247], ["N", 0.8333, 0.5, 0.1247], ["N", 0.0, 0.8333, 0.1247], ["N", 1.0, 0.3333, 0.1247], ["Ga", 0.1667, 0.6667, 0.1665], ["Ga", 0.3333, 1.0, 0.1665], ["Ga", 0.1667, 0.1667, 0.1665], ["Ga", 0.3333, 0.5, 0.1665], ["Ga", 0.5, 0.8333, 0.1665], ["Ga", 0.5, 0.3333, 0.1665], ["Ga", 0.6667, 0.6667, 0.1665], ["Ga", 0.8333, 1.0, 0.1665], ["Ga", 0.6667, 0.1667, 0.1665], ["Ga", 0.8333, 0.5, 0.1665], ["Ga", 0.0, 0.8333, 0.1665], ["Ga", 1.0, 0.3333, 0.1665], ["N", 0.0, 0.5, 0.1802], ["N", 0.1667, 0.8333, 0.1802], ["N", 0.0, 0.0, 0.1802], ["N", 0.1667, 0.3333, 0.1802], ["N", 0.3333, 0.6667, 0.1802], ["N", 0.3333, 0.1667, 0.1802], ["N", 0.5, 0.5, 0.1802], ["N", 0.6667, 0.8333, 0.1802], ["N", 0.5, 0.0, 0.1802], ["N", 0.6667, 0.3333, 0.1802], ["N", 0.8333, 0.6667, 0.1802], ["N", 0.8333, 0.1667, 0.1802], ["Ga", 0.0, 0.5, 0.222], ["Ga", 0.1667, 0.8333, 0.222], ["Ga", 0.0, 0.0, 0.222], ["Ga", 0.1667, 0.3333, 0.222], ["Ga", 0.3333, 0.6667, 0.222], ["Ga", 0.3333, 0.1667, 0.222], ["Ga", 0.5, 0.5, 0.222], ["Ga", 0.6667, 0.8333, 0.222], ["Ga", 0.5, 0.0, 0.222], ["Ga", 0.6667, 0.3333, 0.222], ["Ga", 0.8333, 0.6667, 0.222], ["Ga", 0.8333, 0.1667, 0.222], ["N", 0.1667, 0.6667, 0.2357], ["N", 0.3333, 1.0, 0.2357], ["N", 0.1667, 0.1667, 0.2357], ["N", 0.3333, 0.5, 0.2357], ["N", 0.5, 0.8333, 0.2357], ["N", 0.5, 0.3333, 0.2357], ["N", 0.6667, 0.6667, 0.2357], ["N", 0.8333, 1.0, 0.2357], ["N", 0.6667, 0.1667, 0.2357], ["N", 0.8333, 0.5, 0.2357], ["N", 0.0, 0.8333, 0.2357], ["N", 1.0, 0.3333, 0.2357], ["H", 0.3333, 1.0, 0.2575], ["H", 0.1667, 0.1667, 0.2575], ["H", 0.3333, 0.5, 0.2575], ["H", 0.5, 0.8333, 0.2575], ["H", 0.6667, 0.6667, 0.2575], ["H", 0.6667, 0.1667, 0.2575], ["H", 0.8333, 0.5, 0.2575], ["H", 0.0, 0.8333, 0.2575], ["H", 1.0, 0.3333, 0.2575], ["Al", 0.0986, 0.675, 0.9425], ["Al", 0.3116, 0.6529, 0.9039], ["O", 0.071, 0.5442, 0.7409], ["O", 0.1697, 0.4597, 0.7807], ["O", 0.6557, 0.8451, 0.9601], ["O", 0.4247, 0.3949, 0.8574], ["O", 0.7353, 0.6712, 0.867], ["O", 0.9251, 0.197, 0.8085], ["O", 0.2642, 0.7481, 0.9268], ["O", 0.311, 0.7366, 0.8048], ["Al", 0.0088, 0.0102, 0.8992], ["Al", 0.9792, 0.112, 0.8384], ["O", 0.2271, 0.4806, 0.9144], ["Sm", 0.0171, 0.3375, 0.9341], ["O", 0.2868, 0.1085, 0.759], ["O", 0.2536, 0.4685, 0.7161], ["Al", 0.8933, 0.8357, 0.7168], ["O", 0.9573, 0.6606, 0.9229], ["O", 0.4979, 0.4657, 0.6383], ["O", 0.8959, 0.5371, 0.8708], ["O", 0.6223, 0.4107, 0.7613], ["Al", 0.0781, 0.3621, 0.8098], ["O", 0.8191, 0.3503, 0.917], ["O", 0.0737, 0.0895, 0.8666], ["O", 0.4641, 0.6687, 0.6847], ["O", 0.4378, 0.7291, 0.7458], ["O", 0.2072, 0.6378, 0.8722], ["Sm", 0.0208, 0.153, 0.7029], ["O", 0.1215, 0.9675, 0.9179], ["O", 0.83, 0.7227, 0.9627], ["O", 0.0486, 0.5236, 0.9625], ["Al", 0.1475, 0.9478, 0.7475], ["O", 0.9861, 0.478, 0.6377], ["O", 0.9894, 0.3376, 0.8801], ["Sm", 0.3315, 0.9865, 0.9259], ["O", 0.5873, 0.9439, 0.6915], ["O", 0.8266, 0.6826, 0.6359], ["Al", 0.3402, 0.3223, 0.823], ["O", 0.0088, 0.6275, 0.6902], ["O", 0.9645, 0.7077, 0.8208], ["O", 0.3375, 0.2719, 0.9159], ["O", 0.7084, 0.0794, 0.911], ["Sm", 0.3032, 0.8431, 0.8449], ["O", 0.9531, 0.9713, 0.8172], ["O", 0.6721, 0.4937, 0.8274], ["O", 0.8234, 0.1738, 0.6352], ["O", 0.1356, 0.3411, 0.64], ["Sm", 0.4965, 0.7164, 0.7928], ["O", 0.1636, 0.3002, 0.9636], ["O", 0.432, 0.453, 0.7988], ["Al", 0.9683, 0.3178, 0.6499], ["O", 0.5285, 0.1967, 0.9186], ["O", 0.3927, 0.198, 0.8197], ["O", 0.1931, 0.8171, 0.7474], ["Al", 0.1843, 0.1693, 0.9439], ["O", 0.5299, 0.9305, 0.8435], ["Sm", 0.6672, 0.1033, 0.8146], ["Sm", 0.2514, 0.0173, 0.6752], ["O", 0.4448, 0.0998, 0.7032], ["Sm", 0.4985, 0.2293, 0.8717], ["Al", 0.8337, 0.6143, 0.8458], ["Al", 0.125, 0.6899, 0.719], ["O", 0.676, 0.94, 0.7882], ["O", 0.6461, 0.4685, 0.9117], ["Al", 0.6014, 0.4849, 0.7929], ["O", 0.5098, 0.9671, 0.6406], ["O", 0.4963, 0.0619, 0.7808], ["O", 0.0584, 0.1687, 0.9175], ["Al", 0.5225, 0.3282, 0.6505], ["Sm", 0.7967, 0.5696, 0.6786], ["O", 0.1282, 0.8221, 0.9627], ["Sm", 0.1717, 0.678, 0.6561], ["Sm", 0.4507, 0.9283, 0.7315], ["O", 0.363, 0.6729, 0.6385], ["O", 0.4961, 0.7257, 0.9031], ["O", 0.351, 0.0076, 0.8786], ["Sm", 0.8897, 0.027, 0.7728], ["O", 0.1758, 0.8591, 0.6381], ["O", 0.8553, 0.8692, 0.9133], ["Al", 0.6768, 0.2202, 0.938], ["Al", 0.6791, 0.9968, 0.9447], ["O", 0.168, 0.2918, 0.8301], ["O", 0.0276, 0.2383, 0.7448], ["Sm", 0.3297, 0.4478, 0.6684], ["Al", 0.5758, 0.5567, 0.8492], ["Al", 0.5232, 0.8193, 0.6613], ["O", 0.5105, 0.482, 0.9592], ["O", 0.9159, 0.2679, 0.685], ["Al", 0.6762, 0.5809, 0.7458], ["O", 0.8308, 0.6616, 0.7273], ["O", 0.5362, 0.0198, 0.9579], ["Al", 0.499, 0.3309, 0.9384], ["O", 0.0365, 0.4792, 0.8262], ["O", 0.0817, 0.9437, 0.7125], ["Sm", 0.441, 0.2836, 0.726], ["O", 0.6673, 0.3251, 0.637], ["O", 0.3368, 0.1682, 0.9614], ["O", 0.0009, 0.8892, 0.769], ["O", 0.5846, 0.3681, 0.6857], ["Al", 0.3539, 0.0773, 0.7915], ["O", 0.8171, 0.7854, 0.6836], ["O", 0.6923, 0.2318, 0.8585], ["O", 0.2616, 0.2306, 0.692], ["Al", 0.0286, 0.8756, 0.8062], ["Al", 0.1287, 0.4221, 0.7443], ["Sm", 0.6503, 0.6688, 0.929], ["Al", 0.4286, 0.6149, 0.7202], ["Al", 0.8026, 0.2006, 0.8805], ["O", 0.5291, 0.6758, 0.8391], ["Al", 0.826, 0.8346, 0.6491], ["O", 0.8578, 0.9652, 0.7266], ["O", 0.8258, 0.0775, 0.8586], ["Sm", 0.6519, 0.8543, 0.8684], ["Sm", 0.2178, 0.3228, 0.8835], ["Sm", 0.1105, 0.6425, 0.7866], ["O", 0.668, 0.83, 0.6389], ["Al", 0.9798, 0.8463, 0.9422], ["O", 0.6747, 0.6567, 0.7784], ["O", 0.5255, 0.5303, 0.7253], ["O", 0.9794, 0.988, 0.6402], ["O", 0.3697, 0.1767, 0.6393], ["Al", 0.0347, 0.5, 0.8631], ["O", 0.0365, 0.0105, 0.9631], ["O", 0.642, 0.3234, 0.9624], ["O", 0.2743, 0.7967, 0.6967], ["Al", 0.8218, 0.5071, 0.9068], ["O", 0.2085, 0.9266, 0.8074], ["O", 0.805, 0.1666, 0.9609], ["Sm", 0.6622, 0.1464, 0.6712]]}, "definitions": "The barrier for holes is the channel's valence edge less the insulator's, and that for electrons is the insulator's conduction edge less the channel's. By our own rule, the glass's valence edge passes over one filled level for every 20 anions, which in oxides usually puts it 0.2 to 0.7 eV under the highest, and with nitrogen can put it further. Its conduction edge passes over up to as many empty levels that are spread over fewer than ten atoms.", "run_times": ["r²SCAN and HSE06 on the channel's crystal in our DFT code (4 atoms): 11 s on 16 vCPUs (Intel Xeon).", "melt, quench and vibrations of the glass with PET-MAD, 6 runs (110 atoms): 822 to 924 s each on 4 vCPUs (Intel Xeon).", "r²SCAN relaxation of the glass in our DFT code, 6 runs (110 atoms): 108 to 467 s each on 16 vCPUs (AMD EPYC, Intel Xeon).", "levels of the glass in our DFT code, once with HSE06 and twice with dielectric-dependent PBE0, 6 runs (110 atoms): 284 to 416 s each on 16 vCPUs (Intel Xeon).", "melt and quench of the insulator on the channel with PET-MAD, 10 runs (297 atoms): 1,193 to 1,898 s each on 16 vCPUs (AMD EPYC).", "r²SCAN relaxation of the stack in our DFT code, 10 runs (387 atoms): 485 to 856 s each on 16 vCPUs (AMD EPYC, Intel Xeon)."]}